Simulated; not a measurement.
{"formula": "Sr2Rh3PdBi4", "space_group": "P-4m2", "property": "plasma frequency and Fermi velocity", "method": {"name": "r²SCAN+rVV10", "program": "Our DFT code and BoltzTraP2 26.3.1", "known_error": "In our tests on 28 metals, its plasma frequencies missed the measured ones by 13% in the median and were mostly too high, most of all in the magnets Fe and FeSn, at 1.7 and 2.6 times the measured."}, "notes": ["BoltzTraP2 interpolated the bands from 228 irreducible k-points. The sums over the Fermi surface are at 300 K, without spin–orbit coupling. The plasma frequency is Drude's, unscreened. All electrons are taken to have one mean free path λ, which isn't calculated. Correlations that make electrons heavier are left out."], "structure": {"cell": {"a": 4.79, "c": 10.507}, "sites": [["Sr", "2g", 0, 0.5, 0.2446], ["Rh", "1a", 0, 0, 0], ["Rh", "2g", 0, 0.5, 0.6228], ["Pd", "1b", 0.5, 0.5, 0], ["Bi", "1c", 0.5, 0.5, 0.5], ["Bi", "1d", 0, 0, 0.5], ["Bi", "2g", 0, 0.5, 0.8752]], "relaxed_in": "r²SCAN+rVV10", "starting_structure": "a calculated one from the Alexandria database"}, "values": {"plasma_frequency_eV": 4.0, "rms_fermi_velocity_1e5_m_per_s": 5.0, "resistivity_times_mean_free_path_1e-16_ohm_m2": 16.1, "lowest_plasma_frequency_eV": 2.57, "highest_plasma_frequency_eV": 4.55, "resistivity_times_mean_free_path_along_best_axis_1e-16_ohm_m2": 12.5, "resistivity_times_mean_free_path_along_worst_axis_1e-16_ohm_m2": 38.7}, "ground_state": {"method": "r²SCAN+rVV10", "program": "our DFT code", "energy_above_hull_meV_per_atom": 32, "magnetic_order": "none"}, "repeats": [{"of": "a sum over the Fermi surface", "report": ["Fermi surface at 300 K, on the structure that our DFT code relaxed, by BoltzTraP2 on VASP's bands in r²SCAN+rVV10 without spin–orbit coupling.", "The plasma frequency is 4.54 eV in the ab plane and 2.55 along c, with a root mean square of 3.99. The root-mean-square velocity is 4.98 × 10⁵ m/s. On its own k-mesh and at 300 K, this sum has 0.59 states per eV and atom at the Fermi level.", "With one mean free path for all electrons, the resistivity times that path is 12.4 × 10⁻¹⁶ Ω m² in the ab plane and 39.8 along c, with a harmonic mean of 16.0.", "Each run chooses its own uniform k-mesh, which here has 6,498 points, so part of any difference from another run may be the mesh's."], "run_times": {"this_calculation": ["BoltzTraP2, band interpolation and Boltzmann transport, 4 runs (10 atoms, 7 bands): from 5 s (40 irreducible k-points) to 7 s (550 irreducible k-points) on 4 vCPUs (AMD EPYC), summing to 23 s."]}}], "notes_on_the_results": {"notes": ["The plasma frequency is 4.55 eV in the ab plane and 2.57 along c, with a root mean square of 4.00. On their own k-mesh, these sums have 0.59 states per eV and atom at the Fermi level.", "The resistivity times λ is 12.5 × 10⁻¹⁶ Ω m² in the ab plane and 38.7 along c, with a harmonic mean of 16.1."]}, "run_times": {"this_property": ["Our DFT code, r²SCAN+rVV10 single point with band energies, 5 runs (10 atoms, 192 k-points): from 12 s (bands at 40 k-points) to 50 s (bands at 320 k-points) on 16 vCPUs (AMD EPYC), summing to 2.2 min.", "BoltzTraP2, band interpolation and Boltzmann transport, 3 runs (10 atoms, 7 bands): from 3 s (40 irreducible k-points) to 5 s (228 irreducible k-points) on 4 vCPUs (AMD EPYC), summing to 12 s.", "Together these used 36 vCPU-minutes."]}}